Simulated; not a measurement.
{"property": "hyperfine couplings of a paramagnetic defect, as ESR and ENDOR would see them", "host": "Hf₀.₅Zr₀.₅O₂ in hafnia's polar orthorhombic form, with Hf and Zr in alternate (001) planes", "formula": "HfZrO4", "defect": "Ga on a site of Hf next to N on a site of O", "symbol": "Ga_Hf–N_O", "charge": 1, "spin_S": "1/2", "lies_on": "site 2 of O's 4 kinds (2 Hf and 1 Zr at a mean 2.11 Å in the crystal)", "method": "Every coupling is calculated by DFT, and not measured, in the plane-wave PAW program VASP 6.6.1 (a patched build), with the tensors as in Szász, Hornos, Marsman and Gali (Phys. Rev. B 88, 075202). Each is under its method's name: the screened hybrid HSE06; DD-PBE0, an unscreened hybrid with a share of 1/ε∞ = 0.205 of exact exchange (with ε∞ from r²SCAN in our DFT code); the meta-GGA r²SCAN; or the GGA PBEsol. With less exact exchange a trapped carrier tends to spread further. The cell has 144 sites, on r²SCAN's lattice from our DFT code, with the Γ point alone, a cutoff of 405 eV and the PAW files Ga_d_GW, Hf_sv, N, O and Zr_sv_GW. The starting structure and the spin came from an earlier search over sites, shapes and spins, in r²SCAN and HSE06 in our DFT code. HSE06 relaxed it at that spin, aiming at forces under 0.05 eV/Å. Each method was then made self-consistent at that one structure and spin, from HSE06's orbitals. The contact term includes VASP's perturbative term for the core's polarisation at N and O, which VASP finds with a GGA's potential in every method. It leaves out the frozen core's polarisation at Ga, Hf and Zr. No quadrupole coupling is given for Hf, as the field gradient there depends too much on the PAW file or on spin–orbit coupling. The calculation is scalar-relativistic, with no spin–orbit coupling, and so has no g shift and no orbital term. It has no vibrations either. Nuclear spins, moments and abundances are from EasySpin's table, after Stone (IAEA INDC(NDS)-0658 and 0650).", "lab_check": "For nuclei other than transition-metal guests' own, the method passed its check against 73 measured couplings of 45 centres: HSE06's median error in a coupling's size was 7%, with 65 within 30%. DD-PBE0's was 7%, r²SCAN's 10% and PBEsol's 19%. HSE06's median error in 16 measured quadrupole couplings' sizes was 8%, and 58 of 71 centres had the point group of their source's model. Signs weren't checked, and many of the measured values were read from abstracts or from others' tables. Another 8 measured centres have no finished calculation.", "known_error": "In tests in HSE06 on a few centres, the largest coupling of the atom with the most spin changed by up to 7% in a cell twice as large (5 centres, in SiC, AlN, Si₃N₄ and HfO₂), by up to 3% with a higher cutoff and finer grids (9 centres), and by under 1% when relaxed further (10). In the first two of those tests, weaker couplings changed by up to 11% and 6%. All of those were at the Γ point. For five more centres in smaller cells of InGaZnO₄, In₂O₃ and ZnO, three of them at a mean-value point, the higher cutoff and finer grids changed none by over 4%. In narrower gaps the spin reaches further, and the errors are larger: for Se⁺ in Si, in PBEsol, 512 sites on a mesh changed the nearest Si's coupling by about 20%, and a weaker one by over a factor of two. Each PAW file was tested on a few small radicals or free ions, against all-electron X2C in PySCF in the same functional, with the coupling's operator by our own code. Each isotope below has VASP's error in a for the worst test with s-like spin, and for the worst with pure p or d spin, whose a comes from polarisation alone, where there was such a test. Those errors are percentages of the all-electron HSE06 value, and a positive one lies on the side away from zero. With p or d spin, much of r²SCAN's and PBEsol's difference from HSE06 in a is this error in the core's treatment, so b and the atoms' spins compare the functionals more fairly. The field gradients weren't tested in that way. Quadrupole couplings of B, Zn, Ga, Ge and In may be somewhat off. Searching 61 defects again, with three times the random moves, found a lower state at 7 of their 183 stable charges (4%).", "definitions": "Couplings are for H = S·A·I, with the state's whole spin S, and include the sign of the isotope's magnetic moment. The isotropic part a is the contact term. The axial part b is half of the dipolar principal value of largest size, so an axial tensor has a + 2b along its axis and a − b across it. At g = 2, 28.0 MHz splits a line by 1 mT. Vzz is the electric field gradient's principal value of largest size, and η is |Vxx − Vyy|/|Vzz|. In the methods other than HSE06, b and Vzz are from the principal values whose axes lie nearest to HSE06's. An atom's spin is the net spin, in electrons, of all the space that is nearer to it than to any other atom, so a vacancy's is shared among its neighbours. The parts by angular momentum are those within its PAW sphere, which misses much of a diffuse orbital and can take in some of a neighbour's. Places are in Å from the defect's middle. They and the axes are in the Cartesian frame of the primitive cell below. A small v is a vacancy.", "notes": ["A small a of Zr is rough, and wasn't used in finding the point group. The couplings were calculated with VASP's fine grid doubled. "], "structure_in_HSE06": {"in_words": "One N lies between the sites, with 1 O at 1.38 Å, 1 Ga at 1.92 Å and 1 Zr at 2.40 Å. One Ga lies 0.46 Å from a 7-fold site of Hf, with 4 O at 1.86 to 2.15 Å and 1 N at 1.92 Å. A 3-fold site of O is empty, 1.19 Å from the N and 2.42 Å from the Ga. Those two atoms are 1.92 Å apart.", "atoms_as_element_x_y_z_spin": ["N 0.46 0.42 -0.32 0.80", "Ga 0.18 -1.27 0.56 -0.01", "O 1.84 0.40 -0.38 0.12", "O -1.13 -1.87 1.73 0.00", "O 1.47 -2.21 1.72 0.00", "O 1.33 -2.18 -0.80 0.00", "O -1.37 -1.88 -0.80 0.01", "O -1.32 2.96 -0.77 0.00", "Zr 0.02 1.89 -2.16 -0.01", "Hf -2.53 1.94 0.58 0.00", "O 0.80 0.17 2.44 0.02", "O -3.15 0.21 -0.25 0.00", "O 0.84 0.18 -2.89 0.03", "O 1.31 2.92 -0.81 0.00", "O -1.82 0.85 2.20 0.00", "O -1.76 0.85 -2.77 0.00"]}, "spin_on_all_atoms_by_element": {"HSE06": {"Ga": -0.01, "Hf": 0.01, "N": 0.8, "O": 0.2, "Zr": 0.0}, "DD-PBE0": {"Ga": -0.01, "Hf": 0.01, "N": 0.79, "O": 0.21, "Zr": 0.0}, "r²SCAN": {"Ga": -0.01, "Hf": 0.01, "N": 0.78, "O": 0.21, "Zr": 0.0}, "PBEsol": {"Ga": 0.0, "Hf": 0.01, "N": 0.73, "O": 0.26, "Zr": 0.01}}, "isotopes": {"⁶⁹Ga": {"I": "3/2", "γ/2π_MHz/T": 10.248, "Q_barn": 0.171, "natural_abundance_percent": 60.108, "tests_on_radicals": {"with s-like spin": {"all_electron_a_in_HSE06_MHz": 1783, "VASP's_error_percent": {"HSE06": -1, "r²SCAN": -3, "PBEsol": 0}}, "with pure p spin": {"all_electron_a_in_HSE06_MHz": -310, "VASP's_error_percent": {"HSE06": 22, "r²SCAN": 31, "PBEsol": 5}}, "VASP's_error_in_b_in_HSE06_percent": -2}}, "¹⁴N": {"I": "1", "γ/2π_MHz/T": 3.078, "Q_barn": 0.02044, "natural_abundance_percent": 99.632, "tests_on_radicals": {"with s-like spin": {"all_electron_a_in_HSE06_MHz": 127, "VASP's_error_percent": {"HSE06": 2, "r²SCAN": 13, "PBEsol": 5}}, "with pure p spin": {"all_electron_a_in_HSE06_MHz": 26.2, "VASP's_error_percent": {"HSE06": 6, "r²SCAN": 67, "PBEsol": 22}}, "VASP's_error_in_b_in_HSE06_percent": 3}}, "¹⁷O": {"I": "5/2", "γ/2π_MHz/T": -5.774, "Q_barn": -0.0256, "natural_abundance_percent": 0.038, "tests_on_radicals": {"with s-like spin": {"all_electron_a_in_HSE06_MHz": -275, "VASP's_error_percent": {"HSE06": 3, "r²SCAN": 15, "PBEsol": 6}}, "with pure p spin": {"all_electron_a_in_HSE06_MHz": -58.8, "VASP's_error_percent": {"HSE06": 5, "r²SCAN": 69, "PBEsol": 19}}, "VASP's_error_in_b_in_HSE06_percent": 2}}, "¹⁷⁷Hf": {"I": "7/2", "γ/2π_MHz/T": 1.728, "Q_barn": 3.37, "natural_abundance_percent": 18.6, "tests_on_radicals": {"with pure d spin": "none", "with s-like spin": {"all_electron_a_in_HSE06_MHz": 511, "VASP's_error_percent": {"HSE06": 10, "r²SCAN": 10, "PBEsol": 12}}, "VASP's_error_in_b_in_HSE06_percent": -7}}, "⁹¹Zr": {"I": "5/2", "γ/2π_MHz/T": -3.975, "Q_barn": -0.176, "natural_abundance_percent": 11.22, "tests_on_radicals": {"with pure d spin": {"all_electron_a_in_HSE06_MHz": 241, "VASP's_error_percent": {"HSE06": 16, "r²SCAN": 58}}, "with s-like spin": {"all_electron_a_in_HSE06_MHz": -255, "VASP's_error_percent": {"HSE06": -12, "r²SCAN": -9, "PBEsol": -10}}, "VASP's_error_in_b_in_HSE06_percent": 0}}}, "about_the_shells": "No symmetry was imposed on the runs. The approximate point group has those of the crystal's operations that keep the nearby atoms within 0.07 Å (0.2 Å in a flexible network, if its bonds match), and the main spins and their couplings within 15%, in HSE06 or on a mesh if one was run. Spins and tensors are averaged over it, since the supercell and its k-point often have less symmetry than the defect. Where they split like nuclei by more than that, the group found is too low. A shell is the nuclei of one element that lie about as far from the defect's middle and whose principal values match within about 5% of the largest, by symmetry or by chance. Its values are their mean, and its place, neighbours and axis are those of one of them. Only the defect's own atoms, those with the most spin and the most strongly coupled are given, and none that lies nearly as close to the defect's image in the next cell. The values are for one frozen structure, whose spin can be gathered on fewer atoms than ESR finds. A real centre that hops or tunnels between like distortions shows their average, and one on another of the host's sites may differ.", "approximate_point_group": "C1", "shells": [{"nucleus": "⁶⁹Ga", "count": 1, "role": "the defect's own", "place_Å": "0.18 -1.27 0.56", "from_the_nearest_atom_with_the_most_spin_Å": 1.92, "neighbours": "4 O at 1.86 to 2.15 Å and 1 N at 1.92 Å", "spin_on_each_atom": {"HSE06": -0.005, "DD-PBE0": -0.005, "r²SCAN": -0.007, "PBEsol": -0.004}, "spin_in_its_sphere_in_HSE06": {"s": -0.009, "p": -0.007, "d": 0.005}, "isotropic_a_MHz": {"HSE06": -161, "DD-PBE0": -156, "r²SCAN": -174, "PBEsol": -154}, "axial_b_MHz": {"HSE06": 3.11, "DD-PBE0": 3.06, "r²SCAN": 3.23, "PBEsol": 2.95}, "principal_values_in_HSE06_MHz": [-166, -161, -154], "axis_of_b_in_HSE06": "-0.12 0.11 0.99", "quadrupole_coupling_eQVzz/h_MHz": {"HSE06": -43.7, "DD-PBE0": -43.4, "r²SCAN": -42.6, "PBEsol": -41.7}, "η_in_HSE06": 0.82}, {"nucleus": "¹⁴N", "count": 1, "role": "the defect's own and the one with the most spin in HSE06", "place_Å": "0.46 0.42 -0.32", "neighbours": "1 O at 1.38 Å, 1 Ga at 1.92 Å and 1 Zr at 2.40 Å", "spin_on_each_atom": {"HSE06": 0.795, "DD-PBE0": 0.786, "r²SCAN": 0.784, "PBEsol": 0.726}, "spin_in_its_sphere_in_HSE06": {"s": 0.023, "p": 0.54}, "isotropic_a_MHz": {"HSE06": 36.1, "DD-PBE0": 33.4, "r²SCAN": 61.3, "PBEsol": 23.4}, "core's_part_of_a_in_HSE06_MHz": -41.9, "axial_b_MHz": {"HSE06": 41.4, "DD-PBE0": 41.0, "r²SCAN": 41.7, "PBEsol": 37.3}, "principal_values_in_HSE06_MHz": [119, -6.82, -3.78], "axis_of_b_in_HSE06": "0.02 0.54 0.84", "quadrupole_coupling_eQVzz/h_MHz": {"HSE06": -5.35, "DD-PBE0": -5.28, "r²SCAN": -5.32, "PBEsol": -4.73}, "η_in_HSE06": 0.7}, {"nucleus": "¹⁷O", "count": 1, "place_Å": "1.84 0.40 -0.38", "from_the_nearest_atom_with_the_most_spin_Å": 1.38, "neighbours": "1 N at 1.38 Å, 1 Hf at 2.14 Å and 1 Zr at 2.31 Å", "spin_on_each_atom": {"HSE06": 0.123, "DD-PBE0": 0.126, "r²SCAN": 0.123, "PBEsol": 0.139}, "spin_in_its_sphere_in_HSE06": {"s": 0.002, "p": 0.089}, "isotropic_a_MHz": {"HSE06": -10.2, "DD-PBE0": -9.08, "r²SCAN": -21.0, "PBEsol": -3.33}, "core's_part_of_a_in_HSE06_MHz": 16.6, "axial_b_MHz": {"HSE06": -23.0, "DD-PBE0": -23.2, "r²SCAN": -22.2, "PBEsol": -23.9}, "principal_values_in_HSE06_MHz": [-56.2, 14.5, 11.0], "axis_of_b_in_HSE06": "0.03 0.50 0.87", "quadrupole_coupling_eQVzz/h_MHz": {"HSE06": -11.9, "DD-PBE0": -11.8, "r²SCAN": -11.9, "PBEsol": -11.0}, "η_in_HSE06": 0.67}, {"nucleus": "¹⁷⁷Hf", "count": 1, "place_Å": "2.95 2.00 0.50", "from_the_nearest_atom_with_the_most_spin_Å": 3.07, "neighbours": "7 O at 2.08 to 2.30 Å", "spin_on_each_atom": {"HSE06": 0.008, "DD-PBE0": 0.008, "r²SCAN": 0.008, "PBEsol": 0.01}, "spin_in_its_sphere_in_HSE06": {"s": 0.001, "p": 0.001, "d": 0.007}, "isotropic_a_MHz": {"HSE06": 22.4, "DD-PBE0": 23.0, "r²SCAN": 23.3, "PBEsol": 24.9}, "axial_b_MHz": {"HSE06": 2.17, "DD-PBE0": 2.26, "r²SCAN": 2.11, "PBEsol": 2.73}, "principal_values_in_HSE06_MHz": [26.8, 20.3, 20.2], "axis_of_b_in_HSE06": "0.57 0.79 0.22"}, {"nucleus": "⁹¹Zr", "count": 1, "place_Å": "2.57 -0.88 -2.15", "from_the_nearest_atom_with_the_most_spin_Å": 3.08, "neighbours": "7 O at 2.04 to 2.31 Å", "spin_on_each_atom": {"HSE06": 0.01, "DD-PBE0": 0.01, "r²SCAN": 0.011, "PBEsol": 0.013}, "spin_in_its_sphere_in_HSE06": {"s": 0.003, "p": 0.001, "d": 0.005}, "isotropic_a_MHz": {"HSE06": -18.5, "DD-PBE0": -19.6, "r²SCAN": -18.4, "PBEsol": -21.5}, "axial_b_MHz": {"HSE06": -2.75, "DD-PBE0": -2.84, "r²SCAN": -2.74, "PBEsol": -3.44}, "principal_values_in_HSE06_MHz": [-24.0, -15.9, -15.7], "axis_of_b_in_HSE06": "-0.29 0.60 0.74", "quadrupole_coupling_eQVzz/h_MHz": {"HSE06": -42.4, "DD-PBE0": -42.6, "r²SCAN": -41.9, "PBEsol": -42.9}, "η_in_HSE06": 0.24}, {"nucleus": "¹⁷O", "count": 1, "place_Å": "0.84 0.18 -2.89", "from_the_nearest_atom_with_the_most_spin_Å": 2.61, "neighbours": "2 Zr at 2.03 to 2.16 Å and 1 Hf at 2.10 Å", "spin_on_each_atom": {"HSE06": 0.03, "DD-PBE0": 0.031, "r²SCAN": 0.034, "PBEsol": 0.042}, "spin_in_its_sphere_in_HSE06": {"s": 0.001, "p": 0.025}, "isotropic_a_MHz": {"HSE06": -9.15, "DD-PBE0": -8.89, "r²SCAN": -11.2, "PBEsol": -7.99}, "core's_part_of_a_in_HSE06_MHz": 4.1, "axial_b_MHz": {"HSE06": -5.16, "DD-PBE0": -5.32, "r²SCAN": -5.88, "PBEsol": -6.6}, "principal_values_in_HSE06_MHz": [-19.5, -4.13, -3.83], "axis_of_b_in_HSE06": "-0.37 -0.34 0.86", "quadrupole_coupling_eQVzz/h_MHz": {"HSE06": 1.73, "DD-PBE0": 1.68, "r²SCAN": 1.56, "PBEsol": 1.38}, "η_in_HSE06": 0.27}, {"nucleus": "¹⁷O", "count": 1, "place_Å": "0.80 0.17 2.44", "from_the_nearest_atom_with_the_most_spin_Å": 2.79, "neighbours": "2 Zr at 1.97 to 2.04 Å", "spin_on_each_atom": {"HSE06": 0.017, "DD-PBE0": 0.018, "r²SCAN": 0.02, "PBEsol": 0.025}, "spin_in_its_sphere_in_HSE06": {"s": 0.001, "p": 0.014}, "isotropic_a_MHz": {"HSE06": -5.54, "DD-PBE0": -5.45, "r²SCAN": -6.82, "PBEsol": -5.13}, "core's_part_of_a_in_HSE06_MHz": 2.3, "axial_b_MHz": {"HSE06": -3.15, "DD-PBE0": -3.24, "r²SCAN": -3.63, "PBEsol": -4.02}, "principal_values_in_HSE06_MHz": [-11.8, -2.48, -2.31], "axis_of_b_in_HSE06": "0.27 -0.12 0.95", "quadrupole_coupling_eQVzz/h_MHz": {"HSE06": -1.04, "DD-PBE0": -1.07, "r²SCAN": -1.13, "PBEsol": -1.23}, "η_in_HSE06": 0.79}, {"nucleus": "¹⁷O", "count": 1, "place_Å": "-1.37 -1.88 -0.80", "from_the_nearest_atom_with_the_most_spin_Å": 2.97, "neighbours": "1 Hf at 2.11 Å, 2 Zr at 2.11 to 2.23 Å and 1 Ga at 2.15 Å", "spin_on_each_atom": {"HSE06": 0.005, "DD-PBE0": 0.005, "r²SCAN": 0.005, "PBEsol": 0.007}, "spin_in_its_sphere_in_HSE06": {"p": 0.004}, "isotropic_a_MHz": {"HSE06": -2.29, "DD-PBE0": -2.31, "r²SCAN": -2.44, "PBEsol": -2.32}, "core's_part_of_a_in_HSE06_MHz": 0.61, "axial_b_MHz": {"HSE06": -1.12, "DD-PBE0": -1.14, "r²SCAN": -1.21, "PBEsol": -1.27}, "principal_values_in_HSE06_MHz": [-4.53, -1.19, -1.14], "axis_of_b_in_HSE06": "0.65 0.76 0.06", "quadrupole_coupling_eQVzz/h_MHz": {"HSE06": -1.59, "DD-PBE0": -1.6, "r²SCAN": -1.68, "PBEsol": -1.64}, "η_in_HSE06": 0.34}], "agreement_between_methods": {"about": "Each is against HSE06. The overlap is 1 − Σ|s − s′|/Σ(|s| + |s′|) over all atoms, and is 1 where their spins are the same. The counts and the mean are over the shells above that have a principal value of 5 MHz or more in HSE06, and the mean is of the changes' sizes, in the principal value whose axis lies nearest to that of HSE06's largest. DD-PBE0 has nearly HSE06's share of exact exchange in this host, so their agreement is little test.", "DD-PBE0": {"overlap_of_the_atoms'_spins": 0.99, "shells_with_the_same_sign_of_a": "7 of 7", "same_strongest_shell": true, "mean_change_in_the_largest_principal_value_percent": 2}, "r²SCAN": {"overlap_of_the_atoms'_spins": 0.99, "shells_with_the_same_sign_of_a": "7 of 7", "same_strongest_shell": true, "mean_change_in_the_largest_principal_value_percent": 12}, "PBEsol": {"overlap_of_the_atoms'_spins": 0.93, "shells_with_the_same_sign_of_a": "7 of 7", "same_strongest_shell": true, "mean_change_in_the_largest_principal_value_percent": 12}}, "host_crystal": {"space_group": "Pc", "primitive_cell_Å": ["0.0000 5.0511 0.0000", "-0.0077 0.0000 5.0781", "5.2654 0.0000 -0.0080"], "supercell_matrix": [[-2, 1, -1], [1, -2, -1], [-1, -2, 1]], "nearest_image_Å": 12.5}, "run_times": ["a rough start in PBEsol or PBEsol+U, an HSE06 relaxation, and the couplings in HSE06 and then in the three other methods, in VASP (144 atoms): 19,426 s on 16 vCPUs (AMD EPYC)."]}